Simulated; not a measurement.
{"step": "SiH2I2* → SiHI2* + H*", "covered_by": "Cl*, 14 in the cell, or 9.1 a nm²", "face": "NbSi₂(10-12)", "about": "Part of a network of reactions for the thermal atomic layer deposition of NbSi2 on itself. The slab was cut from the crystal at rev-vdW-DF2's lattice (a = 4.810, c = 6.607 Å), and is 7.6 Å thick, with its lowest 52% of atoms held and Si outermost. In rev-vdW-DF2 it had the lowest surface energy, by only 1 to 3%, of 24 endings of 6 low-index faces that aren't polar, each in its smallest cell, at chemical potentials midway between those of the film's equilibria with its two neighbouring solids. In rev-vdW-DF2's tests of this slab with Cl, CO and an adatom, a finer k-mesh than the energies' moved an energy of adsorption by up to 0.006 eV (0.5%), a wider cell (where the site was the same) by 0.01 eV (1.0%), and more held layers by 0.03 eV (2.5%), where the percentages are of those energies' mean size.", "method": "Plane-wave PAW DFT in our DFT code. rev-vdW-DF2 made the structures and vibrations, from starts that learned potentials proposed, and r²SCAN+rVV10, optB88-vdW and RPBE are single points on those structures. optB88-vdW is close kin to rev-vdW-DF2, so their agreement shows little. RPBE has no dispersion, so it binds large fragments too weakly, to the slab and to each other. A star marks what is adsorbed. Energies are electronic, with no zero-point energy unless they say so. PET-MAD ran with D3 dispersion. The slab is Nb27Si60, with its lowest 45 atoms held, in a cell of 1.53 nm² by 27.5 Å, with a dipole correction. Its k-mesh is 2×2 shifted for structures and 3×3 shifted for energies, which are extrapolated from a Gaussian smearing of 0.2 eV. Each energy had a search for lower electronic states. rev-vdW-DF2's also tested for a magnet, and the other methods have spin only where it found one. In a bond or a structure the slab's atoms are marked (s) and the layer's (l), and z is from the slab's highest atom under the layer alone. Atoms count as bonded within 1.22 times the sum of their covalent radii plus 0.1 Å, and hollows of different stacking aren't told apart. Wavenumbers are with the slab held still, so by the reduced mass the stretch of a bond to one of its atoms is too low, by up to about half where that atom is much the lighter. The layer is held still too, so the stretch of a heavy atom's bond to one of its light atoms can be several times too low. The layer's copies are spectators, and whatever the equation names is added to them. Every structure has that same count, which stay whole on the slab but are arranged anew, and its energy is taken against the layer alone, as its own search arranged it, which needn't be the lowest way. What is added can squeeze the spectators into the rest of a small cell, which can cost more than on a wide face at this coverage. Only a metal atom that is added, bare or in a complex, may bond to spectators, and not if one of its ligands is their like. Any other bond to one counts as another species, and so as another step. Whether such a layer would form, or last at a process's temperature, isn't tested here. Each reactant and product is at its lowest found, in a cell of its own with the whole layer. But SiH2I2* was sought by landing the free molecule, so a lower form may lie behind a barrier. A path may pass through such a form, and the values still count from the given one.", "the_layer_alone_in_rev-vdW-DF2": {"copies_by_their_bonds": {"Cl to 1 Nb and 1 Si": 9, "Cl to 1 Si": 4, "Cl to 2 Nb": 1}, "it_rebuilds_the_face": "It moves atoms of the slab by up to about 1.6 Å."}, "search": "The learned potential PET-MAD began 18 scans and 40 guesses with the bonds half made, tried tops in 112 further arrangements of the spectators, and refined the lowest. DFT tried 2 of its lowest paths, and a lower one may exist. Moves between sites, of the spectators too, are taken to be faster than the step.", "known_errors": ["Against 15 barriers of small molecules on Ru, Rh, Ir and NiAl, derived from measurements (three are those of functionals that match molecular beams, one of them RPBE), the mean absolute error was 0.41 eV (46% of the mean size) in rev-vdW-DF2, 0.50 (55%) in r²SCAN+rVV10, 0.35 (39%) in optB88-vdW and 0.16 (18%) in RPBE. On average rev-vdW-DF2 put the 7 from the gas 0.56 eV (77%) too low, the 5 splittings on the surface 0.29 eV (31%) too low and the 3 recombinations 0.28 eV (22%) too high. In rev-vdW-DF2, 29 differences between them of over 0.2 eV (0.87 on average) were 58% off, and 86% had the right sign. So rev-vdW-DF2 missed our pass mark (0.2 eV and 25%, with differences under 50% off and 85% right in sign). RPBE met it. Trends between faces are barely tested. No measured case had a halogen, a precursor or a large ligand, or was on Mo or a silicide.", "That check is of clean faces. Among spectators only two values were checked, water's binding among O on Ru and CO's barrier to burning among O on Rh (with 0.44 of a layer, against the measured 0.5), and the mean absolute error was 0.18 eV (20% of the mean size) in rev-vdW-DF2, 0.33 (37%) in r²SCAN+rVV10, 0.18 (21%) in optB88-vdW and 0.27 (30%) in RPBE. These are too few for a pass.", "A lower arrangement may exist. A fragment that is no step's reactant has seldom had such a start.", "Of 161 random states and tops on covered faces, a search twice as long from another seed found one lower by over 0.1 eV for 29 (18%), by 1.12 eV at most, and only a higher one for 25. It found one for 1 of the 2 that had none.", "In 14 random cases with no spin in the narrower cells, VASP's r²SCAN+rVV10 gave the saddles' heights over their two ends within 0.008 eV of this program's on average (1.0% of their mean size), and 0.04 eV at worst."], "outcome": "The top is a saddle that was converged on DFT's forces, with a negative curvature along its mode. DFT relaxations from its two sides gave the structures before and after it. Those could stop at 0.05 eV/Å, so either may be a shelf and no true minimum.", "top_above_the_reactants_eV": {"covered": {"r²SCAN+rVV10": 2.08, "optB88-vdW": 1.85, "RPBE": 2.56}}, "top_above_the_free_molecule_eV": {"covered": {"r²SCAN+rVV10": 1.69, "optB88-vdW": 1.33, "RPBE": 2.83, "signs": "agree"}}, "top_above_the_products_eV": {"covered": {"r²SCAN+rVV10": 2.03, "optB88-vdW": 1.83, "RPBE": 1.75}}, "reaction_energy_eV": {"covered": {"r²SCAN+rVV10": 0.05, "RPBE": 0.81, "signs": "too near zero to tell"}, "clean": {"rev-vdW-DF2": -0.19, "r²SCAN+rVV10": -0.16, "optB88-vdW": -0.18, "RPBE": -0.23}}, "rates": {"about": "By transition-state theory, at kT/h over the highest in free energy of the top and the two sides, with no tunnelling, diffusion or count of equivalent paths. Where two fragments meet, a constant is per site, and is to be multiplied by both coverages. The adsorbate's atoms vibrate harmonically on a rigid slab, with imaginary modes and those under 50 cm⁻¹ raised to that, which understates the entropy of what is loosely bound. They leave out the layer's own vibrations and the entropy of its arrangements.", "°C": [200, 300, 400], "forward": {"rev-vdW-DF2_zero_point_change_to_the_top_eV": -0.1, "rev-vdW-DF2_prefactor_over_the_top_at_300_°C_per_s": "1.1e+13", "log10_rate_constant_per_s": {"rev-vdW-DF2": [-5.8, -2.5, -0.1], "r²SCAN+rVV10": [-8.1, -4.4, -1.7], "optB88-vdW": [-5.7, -2.4, 0.0], "RPBE": [-13.2, -8.6, -5.3], "range": [7.5, 6.2, 5.3], "range_without_RPBE": [2.4, 2.0, 1.7]}}, "backward": {"rev-vdW-DF2_zero_point_change_to_the_top_eV": -0.06, "rev-vdW-DF2_prefactor_over_the_top_at_300_°C_per_s": "3.9e+13", "log10_rate_constant_per_s": {"rev-vdW-DF2": [-5.9, -2.4, 0.0], "r²SCAN+rVV10": [-7.4, -3.7, -1.0], "optB88-vdW": [-5.3, -1.9, 0.4], "RPBE": [-4.5, -1.2, 1.0], "range": [2.9, 2.5, 2.0], "range_without_RPBE": [2.1, 1.8, 1.4]}}, "from_the_gas": {"about": "Of an ideal gas that is trapped at every collision, and then either leaves or takes this step, on 15 sites a nm². It assumes a free way to where the path begins, which may be a ready hole in the layer, so the real chance may be orders of magnitude lower.", "collisions_per_site_and_s_at_10_Pa": [4800.0, 4400.0, 4000.0], "log10_chance_per_collision_if_the_way_in_is_free": {"rev-vdW-DF2": [-19.4, -16.6, -14.5], "r²SCAN+rVV10": [-21.7, -18.4, -16.1], "optB88-vdW": [-17.9, -15.3, -13.4], "RPBE": [-33.8, -28.5, -24.7], "range": [15.9, 13.2, 11.3], "range_without_RPBE": [3.8, 3.1, 2.7]}}}, "in_rev-vdW-DF2": {"apart": {"SiH2I2*": "it lies clear of the slab", "H*": "H to 1 Nb and 1 Si", "SiHI2*": "Si to 1 Si"}, "along_the_path": {"before": {"eV_against_the_top_on_the_structures_mesh": -1.14, "parting_Si2–H4_Å": 1.5, "bonded": "no bond to the slab"}, "top": {"eV_against_the_top_on_the_structures_mesh": 0.0, "parting_Si2–H4_Å": 2.58, "bonded": "H to 1 Nb and 1 Si"}, "after": {"eV_against_the_top_on_the_structures_mesh": -0.54, "parting_Si2–H4_Å": 2.64, "bonded": "Si to 1 Si; H to 1 Nb and 1 Si"}}, "at_the_top": {"bonds_to_the_slab_Å": {"H4–Si(s)": [1.56], "H4–Nb(s)": [2.21]}, "own_bonds_Å": {"I1–Si2": 2.49, "Si2–H3": 1.5, "Si2–I5": 2.48}, "bader_charge_e": -0.54, "bader_charges_e": {"I1": -0.41, "Si2": 1.45, "H3": -0.59, "H4": -0.58, "I5": -0.4}, "work_function_eV": {"the_layer_alone": 5.21, "with_it": 5.45}, "moment_of_the_cell_μB": 0.69, "wavenumbers_cm-1": "293i 12 24 29 37 42 82 116 279 351 540 552 665 1768 2097", "to_the_nearest_spectators_Å": ["H4–Cl(l) 2.68", "Si2–Cl(l) 3.55", "I1–Cl(l) 3.62"]}}, "notes": ["On the clean face's lowest proposed path DFT found no saddle, as it only falls towards the products, so there is no top to compare.", "SiH2I2* is bound differently on the clean face (I to 2 Nb and 1 Si; Si to 1 Si; I to 1 Nb), so the two faces' values are of unlike states.", "In RPBE the reactant lies above the free molecule at this structure, so barriers and rates from that state mean little there."], "doubts": ["Some of these results are doubtful; see the notes after them."], "notes_on_the_results": {"doubts": ["SiH2I2*, with the layer, moves an atom of the slab by about 1.38 Å, so it doesn't simply lie on the face as that was cut.", "On PET-MAD 13 of 112 starts of SiH2I2* broke up, so it may split where it reaches the slab, as most of those starts put it in a ready hole in the layer. Its state is only the lowest that stayed whole.", "In rev-vdW-DF2 3 of 5 starts of SiH2I2* on the clean face didn't stay as they were. The lowest of those became SiHI* + H* + I*, 0.62 eV below the given state, which may be short-lived.", "On PET-MAD 29 of 112 starts of SiH2I2* on the clean face broke up, so it may split as it lands. Its state is only the lowest that stayed whole.", "H*, with the layer, moves an atom of the slab by about 1.73 Å, so it doesn't simply lie on the face as that was cut.", "SiHI2*, with the layer, moves an atom of the slab by about 1.67 Å, so it doesn't simply lie on the face as that was cut.", "In rev-vdW-DF2 2 of 5 starts of SiHI2* on the clean face didn't stay as they were. The lowest of those became SiHI* + I*, 0.64 eV below the given state, which may be short-lived.", "The top, with the layer, moves an atom of the slab by about 1.61 Å, so it doesn't simply lie on the face as that was cut."]}, "run_times": ["a search for a fragment's layers with the learned potential PET-MAD (107 atoms): 3,596 s on 16 vCPUs (AMD EPYC).", "anneals by molecular dynamics, and relaxations with a learned potential, and not DFT (101 atoms): 86 s on one shared H100.", "relaxations with a learned potential, and not DFT (101 atoms): 1 s on one shared H100.", "rev-vdW-DF2 relaxation of a slab in our DFT code, 5 runs (101 atoms): 75 to 106 s each on 16 vCPUs (AMD EPYC).", "rev-vdW-DF2 single point on a slab in our DFT code, with a search for lower electronic states, 4 runs (101 to 106 atoms): 29 to 909 s each on 16 vCPUs (AMD EPYC, Intel Xeon).", "a search for a fragment's poses with the learned potential PET-MAD (92 atoms): 843 s on 16 vCPUs (AMD EPYC).", "a search for a step's saddles with the learned potential PET-MAD, 2 runs (92 to 106 atoms): 1,039 to 2,335 s each on 16 vCPUs (AMD EPYC, Intel Xeon).", "a search for a fragment's poses among spectators with the learned potential PET-MAD (106 atoms): 695 s on 16 vCPUs (AMD EPYC).", "rev-vdW-DF2 search for a saddle and its ends in our DFT code, with the learned potential PET-MAD choosing the steps (106 atoms): 766 s on 16 vCPUs (AMD EPYC).", "r²SCAN+rVV10 single point on a slab in our DFT code, with a search for lower electronic states (101 atoms): 157 s on 16 vCPUs (AMD EPYC).", "optB88-vdW single point on a slab in our DFT code, with a search for lower electronic states (101 atoms): 201 s on 16 vCPUs (Intel Xeon).", "RPBE single point on a slab in our DFT code, with a search for lower electronic states (101 atoms): 46 s on 16 vCPUs (AMD EPYC).", "r²SCAN+rVV10 single point on a slab in our DFT code, with a search for lower electronic states (106 atoms): 367 s on 32 vCPUs (Intel Xeon).", "optB88-vdW single point on a slab in our DFT code, with a search for lower electronic states (106 atoms): 220 s on 32 vCPUs (AMD EPYC).", "RPBE single point on a slab in our DFT code, with a search for lower electronic states (106 atoms): 126 s on 32 vCPUs (AMD EPYC).", "rev-vdW-DF2 force constants of an adsorbate by finite differences in our DFT code (106 atoms): 462 s on 16 vCPUs (AMD EPYC)."]}